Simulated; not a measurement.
{"film": "amorphous Y₂Si₂O₇", "guest": "Cs", "charge": "+1", "method": "Plane-wave PAW DFT in our DFT code, at Γ, in fixed periodic cells with one added atom of the guest. Many starts were proposed by a learned potential, and r²SCAN found every structure here, with a cutoff of 330 eV, coarse grids and a held total spin. Energies are single points at those structures, with a free spin and the program's search for lower electronic states, in r²SCAN, r²SCAN+rVV10 and PBEsol at 570 eV, and in HSE06 and DD-PBE0 at 510 eV. (The cutoffs are smooth, and the program's warnings quote their upper ends, 10% higher.) Another method may prefer another site, spin or path than r²SCAN's. DD-PBE0 is PBE0 with 1/ε∞ of exact exchange, here 0.32. A full shell with a wide gap was tested for a magnetic state only in r²SCAN. There is no spin–orbit coupling, and no thermal or zero-point term. A cell's highest filled and lowest empty Kohn–Sham levels are given where they lie at the guest, shifted for its images, which can put them outside the gap.", "cells": "The film is modelled by 5 periodic cells, with no surface, which were chosen from 8 for a low energy and a wide gap. They were quenched from the melt, with springs to keep hot anions from pairing: 5 by the learned potential NEP89, under 1 GPa, at a median of about 9 K/ps. The learned potential PET-MAD-S 1.6 then annealed each briefly and kept whichever of 210 or more local disturbances lowered it, and r²SCAN+rVV10 relaxed it to zero stress. This record uses 2 of them.", "check_against_measurements": "This film and charge haven't been checked. In the method's main check, which it missed, singly charged ions' barriers in SiO₂ and As₂Se₃ were about a quarter too low. Six looser comparisons were from 56% too low to 31% too high, and four disputed or doubtful measurements were missed by factors of 2 to 9.", "known_errors": "Cells' barriers scatter by a median 21% of their mean. A missed chain leaves a barrier too high, and a missed site too low. Searched twice as hard from another seed, 11 barriers under 2.8 eV moved by a mean of 7% (37% at worst). Higher ones are usually too high: 11 moved by a mean of 12% (39% at worst), mostly downwards. The RPA, at r²SCAN's structures, differed from 113 full shells' barriers by a mean of 4%, and VASP's r²SCAN from 14 barriers by 1%. In cells four times as large, 9 barriers at charge +1 moved by a mean of 1.4%, and 3 other saddles weren't found again. Real films have rarer and deeper traps, and other defects, than a few small cells do.", "film_alone": {"atoms_in_a_cell": {"O": 70, "Si": 20, "Y": 20}, "density_g_per_cm3": 4.04, "r²SCAN_permittivity_at_Γ_as_a_median_of_three_cells": {"static": 10.99, "optical": 3.09}, "gap_at_Γ_eV": {"r²SCAN": 4.9, "r²SCAN+rVV10": 4.79, "PBEsol": 4.26, "HSE06": 6.02, "DD-PBE0": 7.46}}, "definitions": "A cell's barrier is the highest top on the lowest chain of hops found that takes the guest from its lowest site to a site at least 10 Å away, and counts from the lowest site. The search, in r²SCAN, pulled the guest from the low sites in many directions, ran elastic bands between some of them, converged the saddles that mattered, and relaxed to both sides of each. The other methods were run only at the first site and r²SCAN's one or two highest tops, so they can miss their own highest. It's that atom's own barrier, with no field and no other defect. The charge is the whole cell's, and the barrier has no correction for its images. The film's strain energy is that of its atoms as they stand, with the guest taken away, over the untouched film. Its lasting change compares the last site with the first, each emptied and relaxed. Two of the film's atoms count as bonded up to 0.33 Å over their covalent radii's sum, unless both are Si, Ge, B or P and they share two or more N, O or C neighbours. A bond is listed as broken or made only if their distance also changes by over 0.5 Å, and a metal's contacts with metals, Si or Ge aren't listed.", "this_charge's_mean_energy_over_the_stablest_at_mid-gap_eV": {"r²SCAN": 0.0, "HSE06": 0.0}, "mean_barrier_eV": {"r²SCAN": 3.97, "r²SCAN+rVV10": 3.95, "PBEsol": 3.68, "HSE06": 4.0, "DD-PBE0": 4.03}, "methods_spread_percent_of_r²SCAN's": 9, "methods_agree_on_the_cells'_order": true, "rates": {"about": "log₁₀ of the rate a second of such a move, from each method's mean barrier, with an assumed prefactor of 10¹³ a second, no field, and the film and the charge unchanged. An error of 0.2 eV is 1.5 powers of ten at 400 °C.", "100 °C": {"r²SCAN": -40.6, "r²SCAN+rVV10": -40.3, "PBEsol": -36.7, "HSE06": -41.0, "DD-PBE0": -41.4, "r²SCAN's_slowest_and_fastest_cells": [-42.1, -39.3]}, "400 °C": {"r²SCAN": -16.7, "r²SCAN+rVV10": -16.6, "PBEsol": -14.6, "HSE06": -16.9, "DD-PBE0": -17.2, "r²SCAN's_slowest_and_fastest_cells": [-17.5, -16.0]}}, "by_cell": {"cell 1": {"search": "8 paths that a learned potential proposed, 241 pulls and 10 bands met 139 sites and 61 converged saddles, in 17,453 force calls, of which the last 5,009 gained little or nothing.", "barrier_eV": {"r²SCAN": 4.08, "r²SCAN+rVV10": 4.05, "PBEsol": 3.74, "HSE06": 4.07, "DD-PBE0": 4.08}, "r²SCAN": {"lowest_site": {"film's_bonds_changed": "none", "neighbours_Å": "O 2.66, O 2.91, O 2.98, O 3.04, O 3.04, O 3.09, Si 3.12, O 3.13, O 3.15, O 3.29, O 3.34, O 3.37", "guest's_Bader_charge_e": 0.84, "cell's_moment_μB": 0, "film's_strain_energy_eV": 0.66, "atoms_within_3.6_Å_of_the_guest_xyz": "O -1.70 2.05 -0.11; O 1.40 -0.84 -2.41; O 0.74 1.88 -2.20; O -1.38 -1.64 2.15; O 0.96 -2.55 1.36; O 2.64 1.42 0.76; Si 0.17 -1.77 2.57; O -1.64 0.32 -2.65; O 0.74 -0.32 3.04; O 0.60 3.02 1.16; O -2.98 -1.25 -0.85; O -1.92 1.34 2.42; Y 2.92 0.63 -1.86; Si -2.47 -1.02 -2.35; Si -2.34 2.41 1.29"}, "highest_top": {"distance_from_the_lowest_site_Å": 5.6, "film's_bonds_changed_since_then": {"broken": {"Y–O": 20}, "made": {"Y–O": 20}}, "neighbours_Å": "O 2.73, O 2.77, O 2.78, O 2.85, O 2.91, O 3.02, O 3.04, O 3.33, O 3.56", "guest's_Bader_charge_e": 0.84, "cell's_moment_μB": 0, "film's_strain_energy_eV": 4.2, "atoms_within_3.6_Å_of_the_guest_xyz": "O 0.81 1.10 -2.36; O 0.67 0.70 2.60; O -0.87 -2.64 0.02; O -1.06 2.37 1.17; O -2.17 0.18 -1.93; O -2.35 -1.11 1.54; O 1.55 -2.14 1.49; Y -0.20 -0.68 -3.13; Si -0.41 1.93 2.54; O 1.33 2.98 -0.65; Y 2.65 -0.18 2.11; Si -1.77 -2.59 1.36; Si 0.65 2.67 -2.14; O 3.27 1.32 0.50"}, "hops": [{"top_eV": 2.95, "top_is": "the highest point of a pull or a band, as no saddle converged", "neighbours_at_the_top_Å": "O 2.58, O 2.83, O 2.86, O 2.86, O 2.91, O 2.94, O 2.95, Y 3.19, O 3.23, Y 3.29, O 3.43, O 3.52", "next_site_eV": 1.44, "neighbours_there_Å": "O 2.73, O 2.79, O 2.82, O 2.98, O 3.06, O 3.12, O 3.22, O 3.24", "guest_moves_Å": 3.2, "film's_largest_move_Å": 2.3}, {"top_eV": 1.77, "neighbours_at_the_top_Å": "O 2.70, O 2.86, O 2.87, O 3.03, O 3.03, O 3.07, O 3.40, O 3.53", "next_site_eV": 0.0, "neighbours_there_Å": "O 2.91, O 2.96, O 2.96, O 2.96, O 2.98, O 3.04, O 3.06, O 3.06, O 3.10, Si 3.11, O 3.15, O 3.27", "guest_moves_Å": 3.2, "film's_largest_move_Å": 0.9}, {"top_eV": 1.99, "neighbours_at_the_top_Å": "O 2.55, O 2.70, O 2.72, O 2.86, O 2.86, O 3.21, O 3.46", "next_site_eV": 1.82, "neighbours_there_Å": "O 2.63, O 2.76, O 2.79, O 2.84, O 3.15, O 3.25, O 3.48", "guest_moves_Å": 2.9, "film's_largest_move_Å": 0.3}, {"top_eV": 4.08, "neighbours_at_the_top_Å": "O 2.73, O 2.77, O 2.78, O 2.85, O 2.91, O 3.02, O 3.04, O 3.33, O 3.56", "next_site_eV": 1.46, "neighbours_there_Å": "O 2.67, O 2.92, O 2.96, O 3.00, O 3.14, O 3.24, O 3.25, O 3.27, Y 3.29, Y 3.31, O 3.40, O 3.46", "guest_moves_Å": 5.6, "film's_largest_move_Å": 4.6, "lesser_sites_passed": 3}, {"top_eV": 3.04, "neighbours_at_the_top_Å": "O 2.71, O 2.84, O 2.86, Y 3.00, O 3.05, O 3.16, O 3.23, O 3.29", "next_site_eV": 3.02, "neighbours_there_Å": "O 2.70, O 2.90, O 2.94, O 2.97, O 2.99, Y 3.00, O 3.11, O 3.20, O 3.30", "guest_moves_Å": 2.3, "film's_largest_move_Å": 1.1, "lesser_sites_passed": 1}], "film's_bonds_changed_at_the_end": {"broken": {"Y–O": 30}, "made": {"Y–O": 34, "Si–O": 1}}, "lasting_change_in_the_film_eV": 1.61}}, "cell 2": {"search": "3 paths that a learned potential proposed, 173 pulls and 6 bands met 80 sites and 19 converged saddles, in 9,109 force calls, of which the last 4,973 gained little or nothing.", "barrier_eV": {"r²SCAN": 3.87, "r²SCAN+rVV10": 3.84, "PBEsol": 3.62, "HSE06": 3.93, "DD-PBE0": 3.98}, "r²SCAN": {"lowest_site": {"film's_bonds_changed": {"broken": {"Y–O": 8}, "made": {"Y–O": 11, "Si–O": 1}}, "neighbours_Å": "O 2.91, O 2.93, O 2.94, O 2.95, O 3.01, O 3.09, O 3.09, O 3.16, O 3.21", "guest's_Bader_charge_e": 0.86, "cell's_moment_μB": 0, "film's_strain_energy_eV": 0.74, "atoms_within_3.6_Å_of_the_guest_xyz": "O -0.15 2.34 -1.73; O -0.38 -2.40 -1.63; O 0.91 0.07 -2.80; O 0.48 -0.88 2.77; O -2.44 1.14 1.33; O 1.86 -2.46 -0.10; O 1.39 2.72 0.48; O 2.87 -0.25 1.29; O -2.93 -1.28 0.25; Si 2.07 -0.57 2.68; Si -3.43 0.25 0.38; Si 0.10 1.51 -3.14; Y -1.28 0.56 3.25; Si 0.76 -3.33 -0.92"}, "highest_top": {"distance_from_the_lowest_site_Å": 2.8, "film's_bonds_changed_since_then": {"broken": {"Y–O": 12}, "made": {"Y–O": 10}}, "neighbours_Å": "O 2.60, O 2.79, O 2.83, O 2.87, O 2.88, O 2.91, O 2.98, Y 3.09, Y 3.35", "guest's_Bader_charge_e": 0.83, "cell's_moment_μB": 0, "lowest_empty_level": {"over_the_film's_valence_edge_eV": 3.92, "share_on_the_guest": 0.04}, "film's_strain_energy_eV": 3.6, "atoms_within_3.6_Å_of_the_guest_xyz": "O 0.44 1.08 2.33; O 1.94 1.14 -1.66; O 2.45 -0.92 1.06; O -2.47 -0.56 -1.34; O 0.66 -2.81 0.13; O -0.29 2.38 -1.65; O -1.35 2.50 0.90; Y -1.38 -2.66 -0.76; Si 2.21 -2.28 0.23; Si -0.96 1.87 2.40; Si 0.77 1.66 -2.66; Y -2.90 1.58 -0.51; O 0.19 0.37 -3.49"}, "hops": [{"top_eV": 3.57, "neighbours_at_the_top_Å": "O 2.65, O 2.67, O 2.86, O 2.91, O 2.98, O 2.99, O 3.01, Y 3.12", "next_site_eV": 3.34, "neighbours_there_Å": "O 2.67, O 2.75, O 2.84, O 2.89, O 2.98, O 2.99, O 3.03, Y 3.12, O 3.25, Y 3.26", "guest_moves_Å": 3.0, "film's_largest_move_Å": 2.4, "lesser_sites_passed": 2}, {"top_eV": 3.87, "neighbours_at_the_top_Å": "O 2.60, O 2.79, O 2.83, O 2.87, O 2.88, O 2.91, O 2.98, Y 3.09, Y 3.35", "next_site_eV": 1.85, "neighbours_there_Å": "O 2.72, O 2.84, O 2.86, O 2.90, O 2.93, O 3.03, O 3.15, O 3.18, O 3.50", "guest_moves_Å": 1.9, "film's_largest_move_Å": 2.1, "lesser_sites_passed": 1}, {"top_eV": 3.77, "neighbours_at_the_top_Å": "O 2.46, O 2.64, O 2.67, O 2.79, O 2.79, O 2.92, O 2.96, Y 3.14, O 3.21", "next_site_eV": 1.67, "neighbours_there_Å": "O 2.70, O 2.78, O 2.83, O 2.96, O 2.96, O 3.03, O 3.03, O 3.08, Y 3.15, O 3.23, O 3.27, O 3.42", "guest_moves_Å": 6.7, "film's_largest_move_Å": 1.8, "lesser_sites_passed": 8}, {"top_eV": 3.64, "neighbours_at_the_top_Å": "O 2.65, O 2.69, O 2.76, O 2.79, Si 2.83, O 2.84, O 2.85, O 3.06, Y 3.15, O 3.48, O 3.49", "next_site_eV": 3.13, "neighbours_there_Å": "O 2.81, O 2.88, O 2.89, O 2.94, O 2.97, O 3.03, O 3.10, O 3.10, Y 3.14, O 3.15, Y 3.40", "guest_moves_Å": 2.9, "film's_largest_move_Å": 1.8}], "film's_bonds_changed_at_the_end": {"broken": {"Y–O": 18, "Si–O": 1}, "made": {"Y–O": 15}}, "lasting_change_in_the_film_eV": -0.25}}}, "doubts": ["Some of these results are doubtful; see the notes after them."], "notes_on_the_results": {"doubts": ["In cell 1 the guest leaves the film damaged, so a lower way probably exists, which may be a collective one.", "In cell 2 the guest leaves the film damaged, so a lower way probably exists, which may be a collective one."]}, "run_times": ["further relaxations at one charge, in r²SCAN at the searches' cutoff, in our DFT code, 2 runs (111 atoms): 60 to 71 s each on one H100.", "a stretch of the search for hops, in r²SCAN at the searches' cutoff, in our DFT code, 4 runs (111 atoms): 333 to 1,128 s each on one H100.", "searches for saddles and their ends with a learned potential, and not DFT, 4 runs (111 atoms): 500 to 864 s each on one shared H100.", "saddles from proposed paths, in r²SCAN at the searches' cutoff, in our DFT code, 2 runs (111 atoms): 85 to 230 s each on one H100.", "single points in r²SCAN, with the search for lower states, in our DFT code, 8 runs (110 to 111 atoms): 158 to 506 s each on 8 vCPUs (AMD EPYC 9755).", "single points in r²SCAN, then r²SCAN+rVV10, then PBEsol, with the search for lower states, in our DFT code, 5 runs (111 atoms): 135 to 237 s each on 8 vCPUs (AMD EPYC 9755).", "single points in HSE06, then DD-PBE0, with the search for lower states, in our DFT code, 5 runs (111 atoms): 15 to 24 s each on one H100.", "relaxations of the film with the guest taken out, in r²SCAN at the searches' cutoff, in our DFT code, 2 runs (110 atoms): 404 to 523 s each on 4 vCPUs (AMD EPYC 9755)."]}